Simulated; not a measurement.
{"formula": "BaThBr6", "space_group": "Pmma", "property": "Seebeck coefficient against doping and temperature", "of": {"carriers": "holes"}, "method": {"name": "Boltzmann equation at a constant relaxation time, on r²SCAN's bands with spin–orbit coupling and without rVV10", "program": "The DFT code and BoltzTraP2 26.3.1", "known_error": "In our only tests with gaps over 1 eV in r²SCAN, on three oxides and TiCoSb, whose gaps reach 2.2 eV, it fell short of all 14 measured coefficients, typically by a third. Our checks add no k-points between the lines that a note describes, so a value can occasionally be off by several times what they show, above all where many bands cross near an edge, as in a supercell."}, "notes": ["Each mass is that of one parabolic band with as many holes and the same conductivity or Seebeck coefficient.", "The values without an axis are for grains of all orientations side by side.", "While one sign of carrier conducts, the coefficient depends on how the relaxation time changes with energy, and not on its length. The second set of values has scattering in proportion to the density of states, which in doped crystals missed measurements by more, nearly always falling short, and sometimes had the wrong sign.", "Doping only moves the Fermi level in the static crystal's bands, which is crude at 10²¹ per cm³. Phonon drag and polarons are left out, and whether the crystal can be so doped or so heated isn't calculated.", "The remaining notes are on the crystal's structure and ground state.", "The gap of a halide in r²SCAN+rVV10 is typically 25 to 35% too narrow, by our tests.", "With spin–orbit coupling a gap in r²SCAN+rVV10 is usually too narrow, so it needn't be nearer the real one than the gap without."], "caution": "Some of these results are doubtful; see the notes after them.", "structure": {"cell": {"a": 9.434, "b": 4.545, "c": 11.584}, "sites": [["Ba", "2e", 0.25, 0, 0.2472], ["Th", "2f", 0.25, 0.5, 0.7682], ["Br", "2e", 0.25, 0, 0.5899], ["Br", "2f", 0.25, 0.5, 0.0405], ["Br", "4i", 0.0717, 0, 0.8622], ["Br", "4j", 0.0366, 0.5, 0.3497]], "relaxed_in": "r²SCAN+rVV10", "starting_structure": "a calculated one from the Materials Project"}, "values": {"net_doping_per_cm3": [1e+18, 1e+19, 1e+20, 1e+21], "seebeck_coefficient_microvolt_per_K": {"300 K": [612, 415, 227, 84], "600 K": [719, 521, 325, 145], "900 K": [770, 572, 375, 184]}, "seebeck_coefficient_with_scattering_by_density_of_states_microvolt_per_K": {"300 K": [530, 333, 146, 19], "600 K": [644, 446, 251, 84], "900 K": [708, 510, 313, 131]}, "seebeck_coefficient_by_axis_microvolt_per_K": {"a": {"300 K": [607, 410, 222, 63], "600 K": [711, 513, 317, 140], "900 K": [771, 572, 375, 189]}, "b": {"300 K": [681, 484, 293, 132], "600 K": [768, 569, 372, 177], "900 K": [797, 598, 400, 201]}, "c": {"300 K": [583, 385, 195, 37], "600 K": [673, 475, 278, 95], "900 K": [731, 532, 335, 148]}}, "conductivity_over_relaxation_time_1e18_per_ohm_m_s": {"300 K": [0.0098, 0.097, 0.89, 5.5], "600 K": [0.0056, 0.056, 0.54, 4.2], "900 K": [0.004, 0.04, 0.39, 3.4]}, "conductivity_over_relaxation_time_by_axis_1e18_per_ohm_m_s": {"a": {"300 K": [0.0069, 0.069, 0.62, 3.6], "600 K": [0.0037, 0.037, 0.36, 2.7], "900 K": [0.0026, 0.026, 0.25, 2.2]}, "b": {"300 K": [0.007, 0.07, 0.71, 7.2], "600 K": [0.0066, 0.066, 0.66, 6.3], "900 K": [0.0056, 0.056, 0.56, 5.3]}, "c": {"300 K": [0.015, 0.15, 1.3, 5.6], "600 K": [0.0064, 0.064, 0.6, 3.7], "900 K": [0.0037, 0.037, 0.36, 2.7]}}, "fermi_level_below_the_valence_band_top_eV": {"300 K": [-0.12, -0.06, 0.0, 0.09], "600 K": [-0.32, -0.2, -0.08, 0.06], "900 K": [-0.54, -0.36, -0.18, 0.02]}, "conductivity_mass_in_electron_masses": {"300 K": [2.9, 2.9, 3.2, 5.2], "600 K": [5.1, 5.1, 5.2, 6.7], "900 K": [7.1, 7.1, 7.2, 8.4]}, "seebeck_mass_in_electron_masses": {"300 K": [2.5, 2.5, 2.6, 2.9], "600 K": [2.9, 2.9, 2.9, 2.9], "900 K": [2.8, 2.8, 2.8, 2.8]}, "highest_power_factor_over_relaxation_time_1e10_W_per_m_K2_s": {"300 K": 5.2, "600 K": 9.3, "900 K": 11}, "doping_at_that_power_factor_per_cm3": {"300 K": 3e+20, "600 K": 7e+20, "900 K": 1e+21}, "seebeck_coefficient_at_that_power_factor_microvolt_per_K": {"300 K": 158, "600 K": 176, "900 K": 184}, "gap_of_these_bands_eV": 2.8}, "ground_state": {"method": "r²SCAN+rVV10", "program": "dft", "energy_above_hull_meV_per_atom": 45, "magnetic_order": "none"}, "notes_on_the_results": {"notes": ["The bands have a gap of 2.80 eV, against a gap of 2.96 eV without spin–orbit coupling. r²SCAN puts empty f bands too low and filled ones too high, so these results would be unreliable if the narrow f bands of Th lay near a band edge, which this calculation doesn't tell.", "Within 0.3 eV of their top, the valence bands have maxima at Γ (one valley), at Γ (one valley, 0.08 eV lower), at the zone-boundary point k = (0, 0, 0.5) (one valley, 0.09 eV lower), at Γ (one valley, 0.16 eV lower) and further off at other points. Here k is in the reciprocal axes of the conventional cell. Valleys with a barrier of under 15 meV between them count as one. Where two bands cross, the interpolation can make the crossing look like a valley.", "The sums count the calculated bands' states within 1.2 eV of the band edges, with BoltzTraP2's limit on the Fermi function's argument (fd._FD_XMAX) set to 60. For the second set, our script finds the mean squared velocity at each energy in bins of 0.005 meV, on up to eight randomly shifted k-meshes.", "BoltzTraP2 interpolated the bands from 207 k-points that symmetry leaves distinct, and misses further points near the edges by about 1 meV. The crystal's lattice planes lie up to 11.6 Å apart, so each k-point near a band edge was put on a line of 16 across the zone, at right angles to those planes. As a check, the sums were repeated with lines of half as many, and with a Fourier series that is smoother from one line to the next, each time with other random shifts. That changes the given tables of Seebeck coefficients and conductivities by 3% or less, with a coefficient's size taken as at least 86 μV/K and at most 500.", "The highest power factor is sought among the dopings of 10¹⁷ to 10²¹ per cm³ that give the coefficient the carriers' own sign, and leave the Fermi level within 0.5 eV of the gap. At 900 K it is still rising at one of those limits."]}, "run_times": {"this_property": ["r²SCAN single point, 2 runs (16 atoms): 12 s (20 k-points) and 25 s (84 k-points) on 4 vCPUs (AMD EPYC).", "r²SCAN single point with band energies, 2 runs (16 atoms, 20 k-points): 8 s (bands at 26 k-points) and 18 s (bands at 55 k-points) on 16 vCPUs (AMD EPYC).", "r²SCAN+SOC single point with band energies, 2 runs (16 atoms, 20 k-points): 22 s (bands at 24 k-points) and 43 s (bands at 52 k-points) on 16 vCPUs (AMD EPYC).", "r²SCAN+SOC single point with band energies (16 atoms, 20 k-points, bands at 177 k-points): 4.8 min on 16 vCPUs (Intel Xeon).", "BoltzTraP2, band interpolation and Boltzmann transport, 3 runs (16 atoms, 27 bands): from 19 s (115 irreducible k-points) to 24 s (207 irreducible k-points) on 4 vCPUs (Intel Xeon), summing to 66 s.", "BoltzTraP2, band interpolation and search for valleys (16 atoms, 27 bands, 36 irreducible k-points): 3 s on 4 vCPUs (AMD EPYC).", "Together these used 1.8 vCPU-hours."]}}